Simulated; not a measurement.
{"formula": "LuWO4Cl", "space_group": "C2/m", "property": "spin–orbit splittings at the band edges", "method": {"name": "r²SCAN with spin–orbit coupling", "program": "dft", "known_error": "In our tests on 11 semiconductors with no atom heavier than tellurium, r²SCAN's split-off energies were typically 5% under the measured ones (in Carrier and Wei, arXiv:cond-mat/0403409), while its gaps are usually too narrow, and its spin splittings have had only one test against measurement (Sakano et al., arXiv:1205.3005)."}, "notes": ["The bands, and so the gap, were made self-consistent with spin–orbit coupling, with no atom moved.", "The crystal has an inversion, which with time reversal keeps every level twofold, so no band's spins are split.", "r²SCAN puts lutetium's filled 4f level too high, so it may form the valence top here or mix into it, where a real crystal's doesn't.", "Coordinates of k are in the reciprocal axes of the conventional cell.", "The remaining notes are on the crystal's structure and ground state.", "In a wide-gap oxide of Ti, V, Nb, Ta, Mo or W, the gap in r²SCAN is typically 0 to 15% below the measured edge of absorption, by our tests."], "caution": "The crystal's structure or ground state is in some doubt; see the notes after the results.", "structure": {"cell": {"a": 10.138, "b": 7.152, "c": 6.802, "beta": 108.02}, "sites": [["Lu", "4i", 0.2224, 0, 0.1152], ["W", "4i", 0.3633, 0, 0.7336], ["O", "4i", 0.2976, 0, 0.4628], ["O", "4i", 0.4532, 0, 0.1903], ["O", "8j", 0.2019, 0.306, 0.1578], ["Cl", "4i", 0.0104, 0, 0.7668]], "relaxed_in": "r²SCAN", "starting_structure": "a calculated one from the Open Quantum Materials Database"}, "values": {"r²SCAN_gap_without_the_coupling_eV": 3.62, "r²SCAN_gap_with_the_coupling_eV": 3.59, "valence_top_at": "near k = (0.47, 0.47, 0)", "conduction_bottom_at": "zone-boundary point k = (0, 0, 0.5)", "valence_spin_splitting_meV": 0, "valence_spin_splitting_coefficient_α_eV_Å": 0, "conduction_spin_splitting_meV": 0, "conduction_spin_splitting_coefficient_α_eV_Å": 0}, "ground_state": {"method": "r²SCAN", "program": "dft", "energy_above_hull_meV_per_atom": 5, "magnetic_order": "none"}, "notes_on_the_results": {"notes": ["Without the coupling, neither edge is a threefold level that lies clear of the other bands, so no split-off energy is given.", "The remaining notes are on the crystal's structure and ground state.", "The crystal lies 5 meV per atom above another structure of this formula, one from the Materials Project in space group P-1."]}, "run_times": {"this_property": ["r²SCAN+SOC single point with band energies (14 atoms, 48 k-points, with a search for the band edges over many further k-points): 44 s on 16 vCPUs (Intel Xeon)."]}}